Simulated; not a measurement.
{"formula": "CuGeO3", "space_group": "C2/m", "property": "relaxed structure and formation energy", "method": {"name": "r²SCAN+rVV10", "program": "dft", "known_error": "On layered crystals in our tests, it missed measured formation enthalpies by 0.08 eV per atom and volumes by 1.9% on average. Its competing phases and elements may have used any of our builds. Put on one zero, their energies agreed within 0.13 meV per atom in nine of ten, but about one magnetic run in fifty ended in another state."}, "notes": ["The hull is built from a list of measured and predicted phases of these elements, in the same method. Most of those were relaxed by a learned potential and then loosely by DFT, which in a few left the potential's cell as it was.", "In our tests the cohesive energies of 22 transition metals missed by 0.4 eV per atom on average, and a compound carries its elements' errors in proportion.", "A label such as O1 counts that element's sites, in the structure's order.", "The formation energy is relative to fcc Cu, diamond Ge and O₂ molecules.", "Its gap is called direct or indirect in the zone of the magnetic cell, which is twice as large as the crystal's primitive cell and folds its bands.", "Without a U, the gap in r²SCAN+rVV10 of a compound with moments on an open d shell can be several times too narrow.", "r²SCAN+rVV10 can choose the wrong magnetic order, or give one to a crystal that really has none."], "structure": {"cell": {"a": 11.314, "b": 2.972, "c": 6.796, "beta": 101.64}, "sites": [["Cu", "4i", 0.1202, 0, 0.4231], ["Ge", "4i", 0.3878, 0, 0.173], ["O", "4i", 0.1487, 0, 0.9632], ["O", "4i", 0.3199, 0, 0.3864], ["O", "4i", 0.4543, 0, 0.7399]], "relaxed_in": "r²SCAN+rVV10", "before_relaxation": {"source": "a calculated one from the Alexandria database", "space_group": "C2/m", "cell": {"a": 11.442, "b": 2.972, "c": 7.79, "beta": 99.5}, "sites": [["Cu", "4i", 0.1198, 0, 0.4341], ["Ge", "4i", 0.3986, 0, 0.2108], ["O", "4i", 0.14, 0, 0.911], ["O", "4i", 0.3252, 0, 0.3983], ["O", "4i", 0.4447, 0, 0.7181]]}}, "values": {"formation_energy_eV_per_atom": -1.37, "energy_above_hull_meV_per_atom": 93, "cohesive_energy_eV_per_atom": 4.72, "band_gap_eV": 1.54, "gap_is_direct": false, "least_direct_gap_eV": 1.74, "density_g_per_cm3": 5.46, "volume_Å3_per_atom": 11.19, "magnetic_order": "antiferromagnetic", "kind_of_order_is_decided_in_this_method": true, "net_moment_μB_per_formula_unit": 0.0, "dimensions_of_bonding": 2, "is_polar": false, "nearest_neighbours_Å": {"Ge–O": 1.76, "Cu–O": 1.94}, "neighbours": {"Cu": "5 O (2 at 1.94, 2 at 2.00 and 1 at 2.32 Å) [distorted CuO₅ square pyramid]", "Ge": "4 O (3 at 1.76 and 1 at 1.77 Å) [GeO₄ tetrahedron, angles 107 to 116°]", "O1": "2 Ge at 1.76 Å (116° apart)", "O2": "1 Ge at 1.77 Å and 3 Cu (2 at 2.00 and 1 at 2.32 Å)", "O3": "1 Ge at 1.76 Å and 2 Cu at 1.94 Å"}, "shortest_distances_of_other_pairs_Å": {"Cu–Cu": 2.97, "Ge–Ge": 2.97, "Cu–Ge": 3.14}, "lowest_mixture_of_other_formulas": [{"formula": "GeO2", "space_group": "P4_2/mnm", "share_of_atoms": 0.6, "formation_energy_eV_per_atom": -1.903, "structure_is_from": "the Materials Project"}, {"formula": "CuO", "space_group": "C2/c", "share_of_atoms": 0.4, "formation_energy_eV_per_atom": -0.803, "structure_is_from": "the Materials Project"}], "energy_above_that_mixture_meV_per_atom": 93}, "measured": ["Measured on CuGeO3 (orthorhombic chain germanate, Pmma): band gap 3.5 eV (optical absorption).", "Measured on Cu6Ge6O18 (dehydrated dioptase type, R-3): band gap 3.47 eV (powder, 300 K, UV-VIS reflectance).", "Measured on CuGeO3 (Pmma): density 5.11 g/cm³.", "Measured on CuGeO3 (Pmma): optical gap 3.5 eV (roughly, at an unstated temperature, from the absorption edge).", "Measured on CuGeO3 (Pmma): volume 11.98 Å³/atom (diffraction)."], "notes_on_the_results": {"notes": ["DFT reaches this structure both by itself and after a learned potential has taken the relaxation's first steps. No distortion of lower symmetry was looked for, except any that an order of spins or orbitals brings, so the crystal may be unstable against one.", "Through its 5 O, Cu shares edges with 4 Cu, and corners with 5 Ge. Through its 4 O, Ge shares corners with 5 Cu and 2 Ge (Ge–O–Ge 116°).", "The strongest bonds, judged by their lengths, form layers, and the shortest contact between those is O–O at 2.69 Å.", "Another structure of this formula, a measured one (COD 1539510) in space group Pmma, lies 32 meV per atom below the crystal. That structure has a formation energy of −1.402 eV per atom and 11.7 Å³ per atom, and is listed with 10 atoms in its primitive cell. On its own mesh of k-points, that structure's gap is 1.6 eV in r²SCAN+rVV10 (a full calculation may find another magnetic order, and a gap that differs by about 1 eV)."]}, "run_times": {"relaxation_and_ground_state": ["The learned potential PET-MAD, first guess at the structure, which DFT may not use (10 atoms): 10 s on 4 vCPUs (AMD EPYC).", "r²SCAN+rVV10 single point, 6 runs (10 atoms): from 7 s (96 k-points, light settings) to 13 s (80 k-points, spin-polarised) on 4 vCPUs (AMD EPYC), summing to 64 s.", "r²SCAN+rVV10 single point, 18 runs (spin-polarised, light settings): from 4 s (20 atoms, 48 k-points) to 13 s (20 atoms, 144 k-points) on 16 vCPUs (AMD EPYC), summing to 2.1 min.", "r²SCAN+rVV10 relaxation, 7 runs (spin-polarised): from 7 s (10 atoms, 60 k-points, 8 steps) to 23 s (20 atoms, 48 k-points, 7 steps) on 16 vCPUs (AMD EPYC), summing to 1.7 min.", "r²SCAN+rVV10 single point with band energies, 2 runs (20 atoms, 200 k-points, spin-polarised): 24 s (bands at 69 k-points) and 41 s (bands at 181 k-points) on 16 vCPUs (AMD EPYC).", "Together these used 84 vCPU-minutes."]}}